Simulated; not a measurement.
{"material": "amorphous Al₅₉Si₄₁ oxide", "family": "silicate, aluminate and oxynitride glasses", "design": {"Al": 59, "Mg": 0, "Sr": 0, "La": 0, "Y": 0, "Sc": 0, "Ta": 0, "Ti": 0, "nitrogen": 0}, "nominal_atomic_percent": {"Al": 21.81, "Si": 15.16, "O": 63.03}, "method": "A learned potential (a NEP fitted to r²SCAN) cooled 16 melts of about 402 atoms from 3610 K at 7 K/ps in LAMMPS. Anions were kept from pairing in the melts, and any percentage of N in the name is of the anions. The densities and neighbours are the potential's, at 300 K, over the 16 that stayed amorphous. The mean coordination counts the anions around a cation, which lie within 2.4 Å of Al and 2.1 Å of Si. The neighbours are counted in the same way. The rest are means over small cells, which the potential quenched faster. r²SCAN in the DFT code relaxed the atoms without spin, in a cell whose volume the potential had set, and HSE06 was run on the result. A gap lies between a cell's highest filled and lowest empty levels at Γ, so tail and defect states count. The formation energy is from the elements' crystals and O₂ and N₂ molecules, with no correction. The quench is many orders of magnitude faster than any real melt's, and the glass has no hydrogen or pores, so a deposited film may be denser or lighter. This composition may crystallise or unmix when it is really melted.", "check_against_measurements": {"summary": "This method's density was compared with 56 measurements on bulk silicate, aluminate and oxynitride glasses, of which 23 were new after the potential's last refit. It was 4% low on average and 11% low at worst, in the only glass with Ta, and a change between two glasses was off by 3.7% (root mean square). Only one glass had Ti, and every one with nitrogen also had Mg, Sr, Sc, Y or La. The number density is the same quantity over the known mean mass, so it has the same errors. No deposited film was compared, and nor was any gap, formation energy or coordination number.", "properties": {"density": {"bar": "met", "least_change_taken_as_resolved": "8%"}, "number density": {"bar": "met", "least_change_taken_as_resolved": "8%"}}}, "density_g_per_cm3": {"mean": 2.581, "standard_error": 0.009}, "atoms_per_nm3": {"mean": 76.859, "standard_error": 0.259}, "mean_coordination": {"mean": 4.2, "standard_error": 0.009}, "formation_energy_ev_per_atom": {"mean": -3.016, "standard_error": 0.003}, "r2scan_gap_ev": {"mean": 4.474, "standard_error": 0.149}, "hse06_gap_ev": {"mean": 5.581, "standard_error": 0.154}, "each_glass_density_g_per_cm3": [2.569, 2.632, 2.544, 2.602, 2.541, 2.588, 2.579, 2.54, 2.619, 2.521, 2.603, 2.614, 2.539, 2.601, 2.594, 2.617], "neighbours": {"Al": {"O": {"number": 4.332, "distance_angstrom": 1.816}}, "Si": {"O": {"number": 4.009, "distance_angstrom": 1.631}}}, "small_cells": {"asked": 6, "relaxed": 6, "with_hse06": 6, "whose_relaxation_ended_early": 0, "with_crystalline_order": 0}, "run_times": ["a learned potential's quench at 7 K/ps in LAMMPS, 4 melts to a run, 4 runs (403 atoms): 2,763 to 4,296 s each on 4 vCPUs (AMD EPYC, Intel Xeon).", "a learned potential's quench of 6 small cells in LAMMPS (81 atoms): 242 s on 4 vCPUs (AMD EPYC).", "r²SCAN relaxation, 6 runs (81 to 84 atoms): 15 to 86 s each on 16 vCPUs (AMD EPYC, Intel Xeon).", "r²SCAN single point, 6 runs (81 to 84 atoms): 5 to 9 s each on 16 vCPUs (AMD EPYC, Intel Xeon).", "HSE06 single point, 6 runs (81 to 84 atoms): 14 to 52 s each on 16 vCPUs (AMD EPYC, Intel Xeon)."]}